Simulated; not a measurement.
{"formula": "C11H16N2O2SiW", "space_group": "P-1", "property": "refractive index and optical absorption", "method": {"name": "r²SCAN+rVV10 by independent particles, moved to HSE06's gap, without excitons, local fields, phonons or spin–orbit coupling", "program": "dft", "known_error": "In our tests on three crystals of molecules or rare-gas atoms the refractive index was 6 to 9% too high, partly because their relaxed cells are denser than the measured ones."}, "notes": ["If p, d or f levels of W form a band edge, spin–orbit coupling mixes them, which can brighten a weak or forbidden transition, though not one that parity forbids, and can shrink the spread between polarisations.", "The onsets rest on HSE06's gap, which is too narrow in such crystals, and leave out excitons, which lower a real edge and so take back much of that error, or reverse it. In our two tests, that gap lay 0.3 and 0.4 eV above the measured edge of absorption.", "Coordinates of k are in the reciprocal axes of the conventional cell.", "The remaining notes are on the crystal's structure and ground state.", "In a crystal of molecules, the gap in r²SCAN+rVV10 was typically 35 to 45% narrower than by G₀W₀ in our tests."], "structure": {"cell": {"a": 6.224, "b": 10.512, "c": 10.741, "alpha": 103.82, "beta": 95.32, "gamma": 93.74}, "sites": [["N", "2i", 0.0326, 0.3276, 0.1859], ["N", "2i", 0.1687, 0.3707, 0.2757], ["H", "2i", 0.0724, 1.0006, 0.1452], ["H", "2i", 0.174, 0.4079, 0.9078], ["H", "2i", 0.2076, 0.752, 0.4633], ["H", "2i", 0.1779, 0.8709, 0.6066], ["H", "2i", 0.1933, 0.7054, 0.6102], ["H", "2i", 0.1635, 0.4389, 0.6875], ["H", "2i", 0.2323, 0.0298, 0.4691], ["H", "2i", 0.2409, 0.6176, 0.1943], ["H", "2i", 0.2796, 0.1714, 0.9362], ["H", "2i", 0.2832, 0.1835, 0.2598], ["H", "2i", 0.2283, 0.1161, 0.6316], ["H", "2i", 0.212, 0.5026, 0.5541], ["H", "2i", 0.3959, 0.8724, 0.229], ["H", "2i", 0.4566, 0.3194, 0.3557], ["H", "2i", 0.4239, 0.4377, 0.6338], ["H", "2i", 0.4617, 0.1331, 0.5524], ["W", "2i", 0.149, 0.7407, 0.9659], ["Si", "2i", 0.1706, 0.2629, 0.4853], ["C", "2i", 0.0684, 0.3179, 0.8814], ["C", "2i", 0.0637, 0.8976, 0.1449], ["C", "2i", 0.1235, 0.1935, 0.8978], ["C", "2i", 0.1298, 0.7697, 0.5523], ["C", "2i", 0.1525, 0.6958, 0.1714], ["C", "2i", 0.2342, 0.8296, 0.1898], ["C", "2i", 0.2882, 0.2777, 0.3312], ["C", "2i", 0.2849, 0.1228, 0.5397], ["C", "2i", 0.2499, 0.4248, 0.6021], ["C", "2i", 0.315, 0.8646, 0.8945], ["C", "2i", 0.3888, 0.6339, 0.9193], ["O", "2i", 0.4154, 0.9402, 0.8543], ["O", "2i", 0.4681, 0.43, 0.1043]], "relaxed_in": "r²SCAN+rVV10", "starting_structure": "a measured one from the Crystallography Open Database"}, "values": {"refractive_index_at_long_wavelengths": 1.91, "electronic_permittivity": 3.66, "refractive_index_at_589_nm": 2.02, "refractive_index_at_589_nm_by_polarisation": {"at 42° from c": 1.86, "at 10° from b": 1.91, "at 41° from a": 2.27}, "birefringence_at_long_wavelengths": 0.279, "birefringence_at_589_nm": 0.411, "abbe_number": 9.3, "onset_of_direct_absorption_at_1_per_μm_eV": 3.1, "onset_above_band_gap_eV": 0.03, "onset_of_direct_absorption_at_10_per_μm_eV": 3.23, "direct_absorption_at_589_nm_per_μm": 0, "efficiency_of_an_ideal_solar_cell_0.5_μm_thick_by_direct_absorption_percent": 3.4}, "ground_state": {"method": "r²SCAN+rVV10", "program": "dft", "energy_above_hull_meV_per_atom": 343, "magnetic_order": "none"}, "notes_on_the_results": {"notes": ["Every transition is moved up by 0.66 eV, which makes the least direct gap 3.10 eV, as in HSE06. The band gap in HSE06 is 3.07 eV, and without phonons nothing is absorbed between the two.", "The transition across r²SCAN+rVV10's least direct gap, at the zone-boundary point k = (0, 0.5, 0), is weak: its Kane energy 2|p|²/m is 0.11 eV, as a mean over polarisations. The first transition at that point whose mean Kane energy is 1 eV or more lies 0.44 eV higher.", "Some polarisation reaches 1 per μm at 3.10 eV, and at 3.79 eV all of them do, a spread of 0.70 eV. The first polarisation lies at 14° from b and the last at 18° from b, 10° apart.", "Up to 10 eV, the mean ε₂, smoothed by 0.1 eV, has peaks of 7.8 at 3.9 eV, 4.1 at 5.2 eV, 1.6 at 6.5 eV and 3.2 at 7.1 eV.", "Sunlight (AM1.5G) offers 1.5 mA/cm² above the band gap of 3.07 eV, of which a film 500 nm thick on a mirror, with no reflection at its front, absorbs 1.3. With only the radiative loss of a perfect absorber with that gap, a film's efficiency would be 3.4%.", "The remaining notes are on the crystal's structure and ground state.", "Its volume ends 6% smaller than in the measured structure from which it began. The calculation leaves out thermal and zero-point expansion."]}, "run_times": {"this_property": ["HSE06 single point with band energies (66 atoms, 16 k-points, bands at 5 k-points): 54 s on 32 vCPUs (Intel Xeon).", "r²SCAN+rVV10 single point with independent-particle optics (66 atoms, 36 k-points, 18-point k-mesh for the optics, 272 bands, k·p interpolation between the k-points): 45 s on 16 vCPUs (AMD EPYC).", "r²SCAN+rVV10 single point with independent-particle optics (66 atoms, 36 k-points, 1 k-point for the optics, 96 empty bands): 51 s on 16 vCPUs (Intel Xeon).", "Together these used 54 vCPU-minutes."]}}